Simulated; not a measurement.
{"formula": "Pd2CuZn3", "space_group": "P4/mmm", "property": "plasma frequency and Fermi velocity", "method": {"name": "r²SCAN", "program": "The DFT code and BoltzTraP2 26.3.1", "known_error": "In our tests on 28 metals, its plasma frequencies missed the measured ones by 13% in the median and were mostly too high, most of all in the magnets Fe and FeSn, at 1.7 and 2.6 times the measured."}, "notes": ["BoltzTraP2 interpolated the bands from 1496 irreducible k-points. The sums over the Fermi surface are at 300 K, without spin–orbit coupling. The plasma frequency is Drude's, unscreened. All electrons are taken to have one mean free path λ, which isn't calculated. Correlations that make electrons heavier are left out."], "values": {"plasma_frequency_eV": 7.05, "rms_fermi_velocity_1e5_m_per_s": 9.97, "resistivity_times_mean_free_path_1e-16_ohm_m2": 10.4, "lowest_plasma_frequency_eV": 6.87, "highest_plasma_frequency_eV": 7.39, "resistivity_times_mean_free_path_along_best_axis_1e-16_ohm_m2": 10.1, "resistivity_times_mean_free_path_along_worst_axis_1e-16_ohm_m2": 10.6}, "structure": {"cell": {"a": 2.942, "c": 9.321}, "sites": [["Pd", "2g", 0, 0, 0.3285], ["Cu", "1a", 0, 0, 0], ["Zn", "1d", 0.5, 0.5, 0.5], ["Zn", "2h", 0.5, 0.5, 0.1548]], "relaxed_in": "r²SCAN", "starting_structure": "a calculated one from the Alexandria database"}, "ground_state": {"method": "r²SCAN", "program": "dft", "energy_above_hull_meV_per_atom": 15, "magnetic_order": "none"}, "notes_on_the_results": {"notes": ["The plasma frequency is 6.87 eV in the ab plane and 7.39 along c, with a root mean square of 7.05. On their own k-mesh, these sums have 0.26 states per eV and atom at the Fermi level.", "The resistivity times λ is 10.6 × 10⁻¹⁶ Ω m² in the ab plane and 10.1 along c, with a harmonic mean of 10.4."]}, "run_times": {"this_property": ["r²SCAN single point with band energies, 5 runs (6 atoms, 588 k-points): from 13 s (bands at 98 k-points) to 22 s (bands at 320 k-points) on 4 vCPUs (AMD EPYC), summing to 87 s.", "r²SCAN single point with band energies, 2 runs (6 atoms, 588 k-points): 8 s (bands at 576 k-points) and 12 s (bands at 1,496 k-points) on 16 vCPUs (AMD EPYC).", "BoltzTraP2, band interpolation and Boltzmann transport, 4 runs (6 atoms, 6 bands): from 12 s (98 irreducible k-points) to 20 s (1,496 irreducible k-points) on 4 vCPUs (AMD EPYC), summing to 58 s.", "Together these used 15 vCPU-minutes."]}}